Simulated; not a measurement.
{"formula": "Cr(BF4)2", "space_group": "C2/c", "property": "dielectric response", "method": {"name": "r²SCAN+U (U = 1 eV on Cr) finite displacements for the vibrations and the Born charges, by forces and Berry phases, and HSE06 perturbation theory for the electronic permittivity, at 0 K, in its magnetic order", "program": "dft", "known_error": "In our tests of this method on magnetic insulators in which HSE06 gave a value, most of them with a U, the electronic permittivity was typically 5% from the measured one (12 crystals, whose mean errors reached 10%), and the static one typically 7% (15, many measured at room temperature, whose mean errors reached 21%)."}, "notes": ["Perturbation theory here doesn't take r²SCAN with spin, so the electronic permittivity is HSE06's, on the same structure.", "The indices and the reflectance, at normal incidence, hold well below the gap and above the vibrations, and the polarisability is by Clausius and Mossotti's relation. A single permittivity is a mean over directions, and the single index and the reflectance follow from the mean electronic permittivity. The principal indices are listed lowest first, and the birefringence is their spread.", "Tensors have x along a and y in the plane of a and b, and a Born tensor is that of the atom at its site's listed position, with a row for each direction of the field. An element's sites are numbered in the structure's order.", "The listed frequencies are harmonic, at Γ and transverse, with each degenerate set given once. Stability away from Γ wasn't calculated.", "The remaining notes are on the crystal's structure and ground state.", "In our tests on five chlorides and bromides, the gap in r²SCAN with a U was up to 1.5 eV too narrow. We have tested no fluoride, whose gap may be several eV too narrow.", "r²SCAN+U can choose the wrong magnetic order, or give one to a crystal that really has none."], "caution": "The crystal's structure or ground state is in some doubt; see the notes after the results.", "structure": {"cell": {"a": 9.441, "b": 6.618, "c": 9.23, "beta": 112.28}, "sites": [["Cr", "4e", 0, 0.2423, 0.25], ["B", "8f", 0.1963, 0.0189, 0.5624], ["F", "8f", 0.1377, 0.1749, 0.617], ["F", "8f", 0.1431, 0.0323, 0.3941], ["F", "8f", 0.1387, 0.4634, 0.3795], ["F", "8f", 0.1591, 0.1683, 0.1026]], "relaxed_in": "r²SCAN+U (U = 1 eV on Cr)", "starting_structure": "a calculated one from the Alexandria database"}, "values": {"static_permittivity": 4.06, "electronic_permittivity": 1.87, "ionic_permittivity": 2.18, "refractive_index": 1.37, "principal_refractive_indices": [1.357, 1.36, 1.389], "birefringence": 0.032, "reflectance_below_the_gap": 0.024, "electronic_polarisability_Å3_per_formula_unit": 7.18, "static_permittivity_tensor": [[4.51, 0, -0.26], [0, 2.89, 0], [-0.26, 0, 4.77]], "electronic_permittivity_tensor": [[1.88, 0, 0.04], [0, 1.84, 0], [0.04, 0, 1.9]], "born_charges_e": [{"site": "Cr", "mean": 2.23, "tensor": [[2.21, 0, 0.33], [0, 2.07, 0], [0.35, 0, 2.4]]}, {"site": "B", "mean": 2.39, "tensor": [[2.4, 0.25, 0.15], [0.35, 2.26, -0.13], [0.13, -0.17, 2.51]]}, {"site": "F1", "mean": -0.76, "tensor": [[-0.75, 0.15, 0.07], [0.12, -0.84, -0.13], [0.07, -0.11, -0.68]]}, {"site": "F2", "mean": -0.93, "tensor": [[-0.56, 0.07, -0.13], [0.06, -0.63, 0.3], [-0.13, 0.35, -1.59]]}, {"site": "F3", "mean": -0.93, "tensor": [[-1.32, -0.33, -0.47], [-0.37, -0.71, -0.24], [-0.47, -0.2, -0.75]]}, {"site": "F4", "mean": -0.89, "tensor": [[-0.88, 0.39, 0.21], [0.33, -1.11, -0.23], [0.22, -0.29, -0.69]]}], "infrared_active_frequencies_cm-1": [71, 88, 101, 118, 138, 143, 154, 163, 168, 230, 299, 300, 362, 367, 419, 422, 501, 502, 526, 527, 534, 555, 741, 754, 871, 954, 1025, 1102, 1205, 1221], "permittivity_that_each_adds": [0.05, 0.06, 0.14, 0.05, 0.65, 0.0, 0.0, 0.15, 0.05, 0.0, 0.26, 0.08, 0.01, 0.02, 0.0, 0.08, 0.0, 0.01, 0.0, 0.02, 0.01, 0.03, 0.03, 0.01, 0.25, 0.01, 0.13, 0.03, 0.07, 0.0], "other_optical_frequencies_cm-1": [61, 71, 86, 94, 104, 115, 126, 132, 143, 157, 159, 191, 203, 270, 280, 344, 354, 379, 424, 519, 520, 521, 535, 558, 563, 755, 761, 866, 883, 1040, 1041, 1197, 1220], "highest_polar_longitudinal_frequency_cm-1": 1286}, "ground_state": {"method": "r²SCAN+U", "program": "dft", "energy_above_hull_meV_per_atom": 11, "magnetic_order": "ferromagnetic", "kind_of_order_is_decided_in_this_method": false}, "notes_on_the_results": {"notes": ["Of the 2.18 that the ions add to the mean permittivity, 0.65 comes from the vibration at 138 cm⁻¹ (kinetic energy 73% Cr and 23% F), 0.26 from that at 299 cm⁻¹ (56% F and 44% Cr) and 0.25 from that at 871 cm⁻¹ (85% B and 14% F). The lowest vibration that adds 0.1 or more is at 101 cm⁻¹ (91% F), and adds 0.14. The polar vibrations' mean frequency, weighted by what each adds and taken over inverse squares, is 172 cm⁻¹. That leaves out those under 88 cm⁻¹, which together add only 0.05.", "The lowest optical vibration's kinetic energy is 70% F and 30% Cr, and the highest one's 76% B and 23% F.", "The structure's symmetry forbids piezoelectricity.", "For comparison, the crystal was relaxed again and calculated wholly in PBEsol, with a U of 2.8 eV on Cr. Its volume there is 6.8% larger. Its gap on the k-mesh is then 2.62 eV. That gives a mean electronic permittivity of 1.94 and a static one of 4.16, with the lowest vibration at 53 cm⁻¹. That relaxation, and any run in PBEsol with phonons or Berry phases, count in this record's times, but not in its values.", "The remaining notes are on the crystal's structure and ground state.", "The crystal lies 11 meV per atom above another structure of this formula, one from our own calculations in space group C2/m.", "The magnetic order is undecided, since the lowest states are too close to rank with confidence.", "The gap depends on the order: in r²SCAN+U and on the same k-points, another state, with opposed spins and no net moment, has a gap that is 0.08 eV wider."]}, "run_times": {"this_property": ["r²SCAN+U finite-difference Γ-point phonons with their ground state (22 atoms, 63 k-points, spin-polarised): 5.9 min on 16 vCPUs (AMD EPYC).", "r²SCAN+U single point with Berry-phase polarisation, 34 runs (22 atoms, 100 k-points, spin-polarised): 15 to 50 s each on 16 vCPUs, summing to 17 min.", "HSE06 single point (22 atoms, 18 k-points, spin-polarised): 95 s on 16 vCPUs (AMD EPYC).", "HSE06 DFPT permittivity and Born charges with their ground state (22 atoms, 18 k-points, further k-points of its own for the field's response, spin-polarised): 5.8 min on 32 vCPUs (Intel Xeon).", "PBEsol+U single point, 4 runs (22 atoms, spin-polarised): from 12 s (24 k-points, light settings) to 19 s (48 k-points) on 4 vCPUs (AMD EPYC), summing to 62 s.", "PBEsol+U search for the lowest filling of the orbitals, 2 runs (22 atoms, spin-polarised, light settings): 10 s (12 k-points) and 15 s (15 k-points) on 4 vCPUs (AMD EPYC).", "PBEsol+U relaxation, 3 runs (22 atoms, spin-polarised): from 11 s (45 k-points, 2 steps) to 25 s (48 k-points, 10 steps) on 16 vCPUs (AMD EPYC), summing to 54 s.", "PBEsol+U single point with band energies, 3 runs (22 atoms, 147 k-points, spin-polarised): from 15 s (bands at 15 k-points) to 22 s (bands at 77 k-points) on 16 vCPUs (AMD EPYC), summing to 53 s.", "PBEsol+U DFPT Γ-point phonons, permittivity and Born charges with their ground state (22 atoms, 63 k-points, further k-points of its own for the field's response, spin-polarised): 1.7 min on 16 vCPUs (Intel Xeon).", "Together these used 11 vCPU-hours."]}}